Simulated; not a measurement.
{"formula": "Ti2NiPdSn2", "space_group": "Pm", "property": "effective masses", "method": {"name": "r²SCAN without spin–orbit coupling or phonons, as the bare bands' conductivity masses, averaged over each edge's carriers at 300 K", "program": "The DFT code and BoltzTraP2 26.3.1", "known_error": "We have no test on the edges of a gap that may lie between d levels, whose masses depend strongly on the functional."}, "notes": ["A carrier's mass is the harmonic mean over directions.", "The distance to the next band is the least at one k-point, among the states within 0.1 eV of the edge.", "Coordinates of k are in the reciprocal axes of the conventional cell.", "The remaining notes are on the crystal's structure and ground state.", "In an intermetallic compound, boride, carbide or silicide of a transition metal, the gap in r²SCAN can be too wide as well as too narrow."], "values": {"electron_mass_mₑ": 0.96, "electron_masses_by_direction_mₑ": {"at 16° from the normal to the bc plane": 0.7, "along b": 1.1, "at 16° from c": 1.2}, "electron_density_of_states_mass_mₑ": 0.93, "effective_density_of_conduction_states_at_300_K_per_cm3": 2.2e+19, "conduction_bottom_at": "zone-boundary point k = (0.5, 0.5, −0.5)", "distance_to_the_next_conduction_band_eV": 0.16, "hole_mass_mₑ": 1.8, "hole_masses_by_direction_mₑ": {"along b": 1.1, "along a": 1.5, "normal to the ab plane": 7.4}, "hole_density_of_states_mass_mₑ": 2.9, "effective_density_of_valence_states_at_300_K_per_cm3": 1.2e+20, "valence_top_at": "Γ", "distance_to_the_next_valence_band_eV": 0.01}, "structure": {"cell": {"a": 7.41, "b": 4.264, "c": 14.17, "beta": 99.78}, "sites": [["Ti", "1a", 0, 0, 0], ["Ti", "1a", 0.2419, 0, 0.7488], ["Ti", "1a", 0.4896, 0, 0.489], ["Ti", "1a", 0.752, 0, 0.249], ["Ti", "1b", 0.2381, 0.5, 0.2474], ["Ti", "1b", 0.4841, 0.5, 0.9954], ["Ti", "1b", 0.7409, 0.5, 0.7454], ["Ti", "1b", 0.9909, 0.5, 0.4886], ["Ni", "1a", 0.0569, 0, 0.1856], ["Ni", "1a", 0.3018, 0, 0.9348], ["Ni", "1a", 0.8061, 0, 0.4287], ["Ni", "1b", 0.3024, 0.5, 0.4283], ["Pd", "1a", 0.5531, 0, 0.6818], ["Pd", "1b", 0.0536, 0.5, 0.6827], ["Pd", "1b", 0.5564, 0.5, 0.1845], ["Pd", "1b", 0.8056, 0.5, 0.9351], ["Sn", "1a", 0.1193, 0, 0.37], ["Sn", "1a", 0.3597, 0, 0.1199], ["Sn", "1a", 0.6077, 0, 0.8733], ["Sn", "1a", 0.8641, 0, 0.6113], ["Sn", "1b", 0.1247, 0.5, 0.874], ["Sn", "1b", 0.3623, 0.5, 0.6112], ["Sn", "1b", 0.6187, 0.5, 0.3744], ["Sn", "1b", 0.8779, 0.5, 0.1253]], "relaxed_in": "r²SCAN", "starting_structure": "a calculated one from the Open Quantum Materials Database"}, "ground_state": {"method": "r²SCAN", "program": "dft", "energy_above_hull_meV_per_atom": 12, "magnetic_order": "none"}, "run_times": {"this_property": ["r²SCAN single point with band energies, 6 runs (24 atoms, 60 k-points): from 32 s (bands at 39 k-points) to 3.6 min (bands at 320 k-points) on 16 vCPUs (AMD EPYC), summing to 13 min.", "BoltzTraP2, band interpolation and Boltzmann transport (24 atoms, 11 bands, 636 irreducible k-points): 23 s on 4 vCPUs (AMD EPYC).", "Together these used 3.5 vCPU-hours."]}}